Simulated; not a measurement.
{"series": "ZrO2 with 2 X on cation sites and 1 anion vacancy, in a cell of 32 formula units, as a (001) film at -3% strain", "what_changes": "the element X", "about": "These values are gathered from the members' own records, and the series may have further members that aren't given here. A pair of members is compared in the methods that have both. The methods disagree on it if two put it in opposite orders, each by more than any stated margin, and it's otherwise too close to tell if one is within that margin. Signs are counted likewise. A percentage is null where the mean size is within the margin. Agreement between methods doesn't show that they're right.", "quantities": [{"quantity": "the monoclinic (P2₁/c) phase's energy over that of the polar phase in the film's named orientation, in meV per formula unit"}, {"quantity": "the tetragonal (P4₂/nmc) phase's energy over that of the polar phase in the film's named orientation, in meV per formula unit"}, {"quantity": "the best-oriented polar phase's energy over that of the polar phase in the film's named orientation, in meV per formula unit"}, {"quantity": "the polar phase's gap, in eV", "methods_and_checks": ["DFT, from structures that the learned potential PET-MAD proposed. Each semilocal functional has its own relaxations, and any other method is a single point on those of r²SCAN+rVV10. A film is a bulk cell, strained from its own composition's stress-free polar phase. The gap counts a defect's level. The nearest checks against measurements follow. The HSE06 gap, against a film of Hf0.5Zr0.5O2: 6% too high on 1 value (mark 10%). This met our marks."], "agreement": {"margin": 0.03, "all methods": {"on_each_pair's_order": {"agree": 11, "disagree": 0, "too_close_to_tell": 4}}, "r²SCAN against r²SCAN+rVV10": {"on_each_pair's_order": {"agree": 13, "disagree": 0, "too_close_to_tell": 2}, "mean_difference": 0.035, "mean_absolute_difference_as_percent_of_the_mean_size": 0.9}, "PBEsol against r²SCAN+rVV10": {"on_each_pair's_order": {"agree": 12, "disagree": 0, "too_close_to_tell": 3}, "mean_difference": -0.453, "mean_absolute_difference_as_percent_of_the_mean_size": 11.4}, "HSE06 against r²SCAN+rVV10": {"on_each_pair's_order": {"agree": 13, "disagree": 0, "too_close_to_tell": 2}, "mean_difference": 1.12, "mean_absolute_difference_as_percent_of_the_mean_size": 28.1}, "LDA against r²SCAN+rVV10": {"on_each_pair's_order": {"agree": 8, "disagree": 0, "too_close_to_tell": 2}, "mean_difference": -0.456, "mean_absolute_difference_as_percent_of_the_mean_size": 11.6}}}, {"quantity": "the barrier to uniform reversal by the tetragonal structure, in meV per formula unit"}, {"quantity": "the barrier to uniform reversal across the cation planes, in meV per formula unit"}, {"quantity": "the barrier on the lowest free path found, in meV per formula unit"}, {"quantity": "the polarisation that reverses by the tetragonal structure, in μC/cm²", "methods_and_checks": ["DFT, from structures that the learned potential PET-MAD proposed. Each semilocal functional has its own relaxations, and any other method is a single point on those of r²SCAN+rVV10. A film is a bulk cell, strained from its own composition's stress-free polar phase. The nearest checks against measurements follow, for r²SCAN+rVV10. The polarisation by the tetragonal route, against spontaneous ones inferred from Y-doped HfO2 films: 12% off on 3 values (mark 20%). This met our marks. That polarisation, against √3 times the remanent one of (111) HfO2 films with Ce, Y or Zr: 2.1 times as large on 5 values (mark 20%); the changes are 46% off; 2 of 2 go the right way. This missed our marks. A remanent value counts only the part of a film that is polar and switches."], "agreement": {"margin": 0.3, "all methods": {"on_each_pair's_order": {"agree": 9, "disagree": 0, "too_close_to_tell": 1}}, "r²SCAN against r²SCAN+rVV10": {"on_each_pair's_order": {"agree": 9, "disagree": 0, "too_close_to_tell": 1}, "mean_difference": -0.98, "mean_absolute_difference_as_percent_of_the_mean_size": 1.8}, "PBEsol against r²SCAN+rVV10": {"on_each_pair's_order": {"agree": 9, "disagree": 0, "too_close_to_tell": 1}, "mean_difference": 0.42, "mean_absolute_difference_as_percent_of_the_mean_size": 0.8}, "LDA against r²SCAN+rVV10": {"on_each_pair's_order": {"agree": 6, "disagree": 0}, "mean_difference": -0.175, "mean_absolute_difference_as_percent_of_the_mean_size": 0.7}}}, {"quantity": "the polarisation that reverses across the cation planes, in μC/cm²", "methods_and_checks": ["DFT, from structures that the learned potential PET-MAD proposed. Each semilocal functional has its own relaxations, and any other method is a single point on those of r²SCAN+rVV10. A film is a bulk cell, strained from its own composition's stress-free polar phase. The nearest checks against measurements follow, for r²SCAN+rVV10. The polarisation by the tetragonal route, against spontaneous ones inferred from Y-doped HfO2 films: 12% off on 3 values (mark 20%). This met our marks. That polarisation, against √3 times the remanent one of (111) HfO2 films with Ce, Y or Zr: 2.1 times as large on 5 values (mark 20%); the changes are 46% off; 2 of 2 go the right way. This missed our marks. A remanent value counts only the part of a film that is polar and switches."], "agreement": {"margin": 0.3, "all methods": {"on_each_pair's_order": {"agree": 13, "disagree": 0, "too_close_to_tell": 2}}, "r²SCAN against r²SCAN+rVV10": {"on_each_pair's_order": {"agree": 14, "disagree": 0, "too_close_to_tell": 1}, "mean_difference": 0.45, "mean_absolute_difference_as_percent_of_the_mean_size": 0.8}, "PBEsol against r²SCAN+rVV10": {"on_each_pair's_order": {"agree": 13, "disagree": 0, "too_close_to_tell": 2}, "mean_difference": 0.417, "mean_absolute_difference_as_percent_of_the_mean_size": 0.6}, "LDA against r²SCAN+rVV10": {"on_each_pair's_order": {"agree": 9, "disagree": 0, "too_close_to_tell": 1}, "mean_difference": 2.52, "mean_absolute_difference_as_percent_of_the_mean_size": 3.9}}}]}